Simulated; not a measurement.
{"formula": "Li8SrCd4", "space_group": "I4/mmm", "property": "optical response and colour of a metal", "method": {"name": "r²SCAN", "program": "dft", "known_error": "In our tests on 21 metals, its reflectance near 633 nm missed the measured one by 4 percentage points in the median, but by 19 to 28 in copper, TiN and AuAl₂, and in an earlier test by 38 in VN."}, "notes": ["The spectrum is that of independent particles, without local fields or spin–orbit coupling. The free electrons' damping isn't calculated, but taken as 0.1 eV. The transitions between bands are smeared by 0.1 eV, and their lifetimes, which would smooth peaks and dips, are left out.", "A reflectance is a flat surface's at normal incidence, and the colour is that of its mirror reflection in daylight. They and ε are means over polarisations. The film is free-standing and has that mean ε, and the sunlight is AM1.5G. The sphere is far smaller than the wavelength, and a value for a range is a mean over photon energy.", "The lowest plasmon is taken as the first energy at which ε₁ rises through zero with an ε₂ under 2, or under 5 if that zero is sharp. The strongest peak of energy loss can lie far higher. Over 8 eV ε₁ often grazes zero, so the plasmon can be many eV wide, and another zero could have counted. Its energy hasn't been tested against measurement."], "values": {"unscreened_plasma_energy_of_free_electrons_eV": 5.4, "least_unscreened_plasma_energy_over_polarisations_eV": 4.58, "polarisation_of_plasmon_and_onset": "along c", "lowest_plasmon_eV": 8.17, "interband_onset_eV": null, "reflectance_percent": {"450 nm": 70, "550 nm": 77, "633 nm": 80, "650 nm": 80}, "permittivity_at_633_nm": {"ε1": -14, "ε2": 6.7}, "interband_ε2": {"0.5 eV": 48, "0.75 eV": 27, "1 eV": 19, "1.25 eV": 19, "1.5 eV": 14, "2 eV": 6.0, "3 eV": 2.6, "5 eV": 1.6}, "plasmonic_quality_−ε1/ε2_at_633_nm": 2.0, "colour_CIELAB": {"L*": 91, "a*": -1, "b*": 6, "C*": 6}, "sunlight_absorbed_by_an_opaque_piece_percent": 23, "daylight_through_a_10_nm_film_percent": 49, "width_of_hyperbolic_range_eV": 0.0, "absorption_of_a_small_sphere_in_water_um2_per_um3": {"400 to 700 nm": 42, "700 to 1350 nm": 3.8}, "mean_interband_ε2_from_800_to_2500_nm": 24}, "structure": {"cell": {"a": 9.981, "c": 5.683}, "sites": [["Li", "8i", 0.3513, 0, 0], ["Li", "8j", 0.2692, 0.5, 0], ["Sr", "2a", 0, 0, 0], ["Cd", "8f", 0.25, 0.25, 0.25]], "relaxed_in": "r²SCAN", "starting_structure": "a calculated one from the Alexandria database"}, "ground_state": {"method": "r²SCAN", "program": "dft", "energy_above_hull_meV_per_atom": 14, "magnetic_order": "none"}, "notes_on_the_results": {"notes": ["The free electrons' plasma energy is 5.40 eV (4.6 across c and 6.7 along c). The plasmon is given for light polarised along c, where the crystal conducts best. With the transitions between bands, the lowest plasmon lies at 8.17 eV, where that polarisation's ε₁ rises through zero and ε₂, with the free electrons' part, is 0.42.", "Up to 8 eV, the mean ε₂ of the transitions between bands has a local peak of 4.0 at 3.6 eV. For light polarised along c, the ε₂ of the transitions between bands is already over 1 at 0.3 eV, the lowest energy that is looked at, so no onset is given. A clear window, in which it stays under 1 just above the plasmon, is looked for only where the plasmon lies under 5 eV.", "At 633 nm, by axis, ε is −12 + 7.5i across c and −16 + 5.2i along c. Depending on the polarisation, it reflects 76% across c and 87% along c, a contrast of 10 points by the unrounded values.", "Between 0.5 and 5 eV, a small sphere of it in water absorbs with its most prominent peak at 4.24 eV, where its cross-section for each volume is 187 μm² per μm³ and ε is −3.1 + 1.5i for the polarisation that absorbs most. The sphere's plasmon needs ε₁ near −3.5 and a small ε₂."]}, "run_times": {"this_property": ["r²SCAN single point with independent-particle optics (13 atoms, 256 k-points, 128-point k-mesh for the optics, 146 bands, k·p interpolation between the k-points): 55 s on 4 vCPUs (AMD EPYC)."]}}